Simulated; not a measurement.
{"formula": "CuMn2CrO6", "space_group": "P1", "property": "magnetic ordering temperature, exchange couplings and magnons", "method": {"name": "r²SCAN linear response, with a classical Monte Carlo", "program": "The DFT code and UppASD 6.0.2", "known_error": "On insulators it came within a fifth of the measured ordering temperature for 10 of 16 in our first test, but within a quarter for only 3 of 11 in a second, where it gave 0.5 to 5 times the measured one."}, "notes": ["The spins are turned slightly, with all the electrons free to relax, and the energy is mapped on E = −Σ J e·e over pairs of unit vectors, so a positive J favours parallel spins.", "The response is on a k-mesh of 900 points, with 112 empty bands and a smearing of 0.1 eV.", "The response leaves out the U with which the crystal was relaxed.", "The Curie–Weiss temperature is much rougher than an ordering temperature, and can have the wrong sign where couplings compete.", "An element's sites are numbered as they come in the structure.", "The remaining notes are on the crystal's structure and ground state.", "In our tests on ten oxides and oxychlorides of divalent Cu, the gap in r²SCAN with a U missed measured ones by 0.4 eV on average, and was from 1.0 too narrow to 0.4 too wide.", "r²SCAN+U can choose the wrong magnetic order, or give one to a crystal that really has none.", "Where Cu is beyond divalent, the gap and the moments can be false: r²SCAN with a U gave both to LaCuO₃, whose films are paramagnetic metals (Wang et al., arXiv:2504.07369, 2025).", "With a U, an order of the d orbitals can distort a crystal far more than it really does."], "caution": "The crystal's structure or ground state is in some doubt; see the notes after the results.", "values": {"curie_temperature_K": null}, "structure": {"cell": {"a": 4.876, "b": 4.998, "c": 5.24, "alpha": 63.91, "beta": 89.06, "gamma": 62.37}, "sites": [["Cu", "1a", 0, 0, 0], ["Mn", "1a", 0.2843, 0.4409, 0.8706], ["Mn", "1a", 0.799, 0.4126, 0.3994], ["Cr", "1a", 0.4884, 0.0284, 0.4666], ["O", "1a", 0.0861, 0.2361, 0.182], ["O", "1a", 0.1865, 0.2367, 0.6734], ["O", "1a", 0.4379, 0.484, 0.1913], ["O", "1a", 0.5574, 0.5635, 0.6528], ["O", "1a", 0.7082, 0.873, 0.1991], ["O", "1a", 0.8758, 0.9474, 0.6646]], "relaxed_in": "r²SCAN+U (U = 3 eV on Cu, 1.7 eV on Mn and 1 eV on Cr)", "starting_structure": "a calculated one from the Alexandria database"}, "ground_state": {"method": "r²SCAN+U", "program": "dft", "energy_above_hull_meV_per_atom": 34, "magnetic_order": "ferrimagnetic"}, "notes_on_the_results": {"notes": ["Since this calculation closes the gap, none of the figures below is given as a value.", "In this calculation it is a metal, although the ground state has a gap, so what follows are a metal's couplings and may be far from the insulator's. Its spins are Mn2 2.89, Mn1 4.01 and Cr 2.07 μB, with what they induce around them. The moment on Cu (0.58 μB) counts as induced, and not as a spin.", "The chief couplings in meV, each with the first atom's number of such neighbours: Mn1–Cr −1.7 (1 at 2.74 Å), +6.6 (1 at 3.36 Å), +5.9 (1 at 3.40 Å), −8.3 (1 at 3.52 Å); Mn2–Cr −0.22 (1 at 2.86 Å), +8.5 (1 at 2.92 Å), +5.7 (1 at 2.92 Å); Mn2–Mn1 +1.5 (1 at 3.49 Å), +7.2 (1 at 3.54 Å), +6.7 (1 at 3.68 Å). They are chosen by strength, number and nearness, and the strongest left out is Cr–Cr +7.0 (2 at 4.88 Å).", "All of one atom's couplings add up to: Mn2 +61.3, Mn1 +20.5, Cr +69.4 meV. The model fades them out between 7 and 14 Å, and each sum is of the faded ones, though the chief couplings are given whole. Couplings that aren't listed change these sums markedly.", "In the model this order is stable against every small turn, so no spiral, canting or other order lies lower.", "In a classical Monte Carlo (UppASD) it orders at 180 K, against 234 K in mean field. Near its ordering temperature its more weakly coupled spins have lost most of their order, which loosens the ties among the rest. So that temperature is from a second Monte Carlo, on a larger sample that is shaped for the stiffness left there. It is only an estimate, and may be the temperature at which the order spreads across one of that sample's layers. The Curie–Weiss temperature is +147 K.", "Magnons, by UppASD's linear spin-wave theory without anisotropy: their band is 86 meV wide, and the stiffness D of ħω = Dq² is 53 meV Å², the geometric mean of three principal values that run from 14 to 170. That is an exchange stiffness A of 2.0 pJ/m. The higher magnons would be broadened by the electrons' spin flips.", "The remaining notes are on the crystal's structure and ground state.", "The crystal's relaxation began in space group R3 with 10 atoms in the primitive cell, and didn't keep that symmetry."]}, "run_times": {"this_property": ["r²SCAN single point (10 atoms, 180 k-points, spin-polarised, light settings): 18 s on 16 vCPUs (AMD EPYC).", "r²SCAN single point with exchange couplings (10 atoms, 900 k-points, spin-polarised): 2.1 h on 16 vCPUs (AMD EPYC).", "UppASD, classical Heisenberg Monte Carlo temperature scan with the model's ground state and spin waves (3 spins and 520 couplings per cell, supercells of some thousands of spins): 17 s on 16 vCPUs (Intel Xeon).", "UppASD, classical Heisenberg Monte Carlo temperature scan on a larger sample (a supercell of some tens of thousands of spins): 3.4 min on 16 vCPUs (AMD EPYC).", "Together these used 34 vCPU-hours."]}}